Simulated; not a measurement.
{"step": "Ta(NH)F3* → Ta(HF)NF2*", "face": "ε-TaN(10-11)", "about": "Part of a network of reactions for the thermal atomic layer deposition of TaN on itself. The slab was cut from the crystal at rev-vdW-DF2's lattice (a = 5.210, c = 2.913 Å), and is 9.2 Å thick, with its lowest 58% of atoms held and N outermost. In rev-vdW-DF2 it had the lowest surface energy of 12 endings with the film's own formula, of 4 low-index faces that aren't polar, each in its smallest cell. In rev-vdW-DF2's tests of this slab with Cl, CO and an adatom, a finer k-mesh than the energies' moved an energy of adsorption by up to 0.02 eV (0.7%), a wider cell (where the site was the same) by 0.006 eV (0.3%), and more held layers by 0.03 eV (1.1%), where the percentages are of those energies' mean size. Vibrations are taken on a rigid slab, so by the reduced mass the stretch of a bond to one of its N, other than H's, can be a quarter or more too low. The film is taken to be this form of the crystal, though it may grow in another, or be amorphous.", "method": "Plane-wave PAW DFT in our DFT code. rev-vdW-DF2 made the structures and vibrations, from starts that learned potentials proposed, and r²SCAN+rVV10, optB88-vdW and RPBE are single points on those structures. optB88-vdW is close kin to rev-vdW-DF2, so their agreement shows little, and RPBE has no dispersion, so it binds large fragments too weakly. A star marks what is adsorbed. Each fragment is alone in its cell on a clean face, where a film that grows is crowded and rough. Energies are electronic, with no zero-point energy unless they say so. The slab is Ta48N48, with its lowest 56 atoms held, in a cell of 1.12 nm² by 25 Å, with a dipole correction. Its k-mesh is 2×2 shifted for structures and 3×3 shifted for energies, which are extrapolated from a Gaussian smearing of 0.2 eV. Each energy had a search for lower electronic states. rev-vdW-DF2's also tested for a magnet, and the other methods have spin only where it found one. Wavenumbers are with the slab held still, so by the reduced mass the stretch of a bond to one of its atoms is too low, by up to about half where that atom is much the lighter. Reactants and products are each at their lowest found, and apart, from runs that aren't among those timed here. Atoms count as bonded within 1.22 times the sum of their covalent radii plus 0.1 Å, and hollows of different stacking aren't told apart.", "search": "The learned potential PET-MAD began 18 scans and 40 guesses with the bonds half made, and refined the lowest, which it also tried at 24 other places. Another learned potential climbed from 32 copies of the lowest tops. DFT tried 2 of the lowest paths, and a lower one may exist. Moves between sites and conformers are taken to be faster than the step. One calculator jumped between all these structures, which is the likely cause of any warning on its trajectory's energy.", "known_errors": ["Against 15 barriers of small molecules on Ru, Rh, Ir and NiAl, derived from measurements (three are those of functionals that match molecular beams, one of them RPBE), the mean absolute error was 0.41 eV (46% of the mean size) in rev-vdW-DF2, 0.50 (55%) in r²SCAN+rVV10, 0.35 (39%) in optB88-vdW and 0.16 (18%) in RPBE. On average rev-vdW-DF2 put the 7 from the gas 0.56 eV (77%) too low, the 5 splittings on the surface 0.29 eV (31%) too low and the 3 recombinations 0.28 eV (22%) too high. In rev-vdW-DF2, 29 differences between them of over 0.2 eV (0.87 on average) were 58% off, and 86% had the right sign. So rev-vdW-DF2 missed our pass mark (0.2 eV and 25%, with differences under 50% off and 85% right in sign). RPBE met it. Trends between faces are barely tested. No measured case had a halogen, a precursor or a large ligand, or was on Mo or a silicide.", "In all 26 whole reactions that were checked against tabulated enthalpies (of metal halides, carbonyls and RuO₄), all four methods put the way from the gaseous precursor to the film too far uphill, by a mean 1.6 to 1.9 eV a molecule (47% to 57% of the mean size). Their spread doesn't show this error, and how it's shared among the steps is unknown.", "A random 162 steps were searched again on PET-MAD alone, about three times as hard and from another seed. In rev-vdW-DF2 its top was over 0.1 eV lower (about 14% of a typical barrier) in 24, and that much higher in 11. Only 10 of the lower ones were converged saddles that lead to the products, and those were at most 0.5 eV lower.", "As a test of the program alone, VASP made r²SCAN+rVV10 single points on the same structures for 1099 steps of smaller fragments without spin. Its barriers differed from our DFT code's by a mean 0.004 eV (0.6% of their mean size), and by at most 0.03."], "outcome": "The top is a saddle that was converged on DFT's forces, with a negative curvature along its mode. DFT relaxations from its two sides gave the structures before and after it. Those could stop at 0.05 eV/Å, so either may be a shelf and no true minimum.", "reaction_energy_eV": {"rev-vdW-DF2": 1.6, "r²SCAN+rVV10": 1.76, "optB88-vdW": 1.69, "RPBE": 1.76, "range": "0.16 eV, 9% of their mean size (0.16 eV without RPBE)", "signs": "agree"}, "in_rev-vdW-DF2": {"apart": {"Ta(NH)F3*": "Ta to 1 N and 4 Ta; F to 1 Ta; N to 2 Ta", "Ta(HF)NF2*": "Ta to 2 N and 4 Ta; F to 1 Ta; N to 2 Ta"}, "along_the_path": {"before": {"eV_against_the_top_on_the_structures_mesh": -1.07, "parting_N5–H6_Å": 1.07, "forming_F3–H6_Å": 3.36, "bonded": "Ta to 1 N and 2 Ta; F to 1 Ta; N to 2 Ta"}, "top": {"eV_against_the_top_on_the_structures_mesh": 0.0, "parting_N5–H6_Å": 1.45, "forming_F3–H6_Å": 1.11, "bonded": "Ta to 1 N and 2 Ta; F to 1 Ta; N to 2 Ta"}, "after": {"eV_against_the_top_on_the_structures_mesh": -0.09, "parting_N5–H6_Å": 2.04, "forming_F3–H6_Å": 0.96, "bonded": "Ta to 1 N and 2 Ta; F to 1 Ta; N to 2 Ta"}}, "at_the_top": {"bonds_to_the_slab_Å": {"Ta1–N(s)": [1.97], "Ta1–Ta(s)": [2.86, 3.01], "F2–Ta(s)": [2.17], "N5–Ta(s)": [2.06, 2.29]}, "own_bonds_Å": {"Ta1–F2": 2.06, "Ta1–F3": 2.23, "Ta1–F4": 1.89, "Ta1–N5": 1.92, "Ta1–H6": 2.16, "F3–H6": 1.11}, "bader_charge_e": -0.62, "bader_charges_e": {"Ta1": 2.41, "F2": -0.72, "F3": -0.71, "F4": -0.65, "N5": -1.53, "H6": 0.59}, "work_function_eV": {"clean": 4.28, "with_it": 4.45}, "d_band_centre_of_the_bonded_atoms_when_clean_eV": 0.88, "largest_move_of_a_slab_atom_Å": 0.18, "wavenumbers_cm-1": "590i 44 75 93 110 131 178 191 194 288 328 377 458 625 647 796 896 1592", "structure_Å": "Ta1 0.00 0.00 1.56; F2 -1.22 -1.66 1.59; F3 -1.85 0.91 2.42; F4 1.43 0.20 2.78; N5 -0.33 1.69 0.72; H6 -1.47 1.58 1.62; Ta(s) 0.38 0.66 -1.20; Ta(s) -0.89 -1.99 -0.52; N(s) 0.91 -1.03 0.15; Ta(s) -0.85 3.27 -0.49"}}, "run_times": ["a search for a fragment's poses with the learned potential PET-MAD (102 atoms): 663 s on 16 vCPUs (Intel Xeon).", "a search for a step's saddles with the learned potential PET-MAD (102 atoms): 1,684 s on 16 vCPUs (Intel Xeon).", "rev-vdW-DF2 search for a saddle and its ends in our DFT code, with the learned potential PET-MAD choosing the steps, 2 runs (102 atoms): 1,077 to 2,084 s each on 16 vCPUs (AMD EPYC, Intel Xeon).", "rev-vdW-DF2 relaxation of a slab in our DFT code (96 atoms): 72 s on 16 vCPUs (AMD EPYC).", "rev-vdW-DF2 single point on a slab in our DFT code, with a search for lower electronic states, 3 runs (96 to 102 atoms): 51 to 1,166 s each on 16 vCPUs (Intel Xeon).", "r²SCAN+rVV10 single point on a slab in our DFT code, with a search for lower electronic states, 2 runs (96 to 102 atoms): 470 to 514 s each on 16 vCPUs (Intel Xeon).", "optB88-vdW single point on a slab in our DFT code, with a search for lower electronic states, 2 runs (96 to 102 atoms): 78 to 147 s each on 16 vCPUs (AMD EPYC, Intel Xeon).", "RPBE single point on a slab in our DFT code, with a search for lower electronic states, 2 runs (96 to 102 atoms): 151 to 153 s each on 16 vCPUs (Intel Xeon).", "searches for saddles and their ends with a learned potential, and not DFT (102 atoms): 25 s on one shared H100.", "rev-vdW-DF2 force constants of an adsorbate by finite differences in our DFT code (102 atoms): 2,539 s on 16 vCPUs (Intel Xeon)."]}